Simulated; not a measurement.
{"formula": "Sc6As2SeS3", "space_group": "C2/m", "property": "optical response and colour of a metal", "method": {"name": "r²SCAN", "program": "dft", "known_error": "In our tests on 21 metals, its reflectance near 633 nm missed the measured one by 4 percentage points in the median, but by 19 to 28 in copper, TiN and AuAl₂, and in an earlier test by 38 in VN."}, "notes": ["The spectrum is that of independent particles, without local fields or spin–orbit coupling. The free electrons' damping isn't calculated, but taken as 0.1 eV. The transitions between bands are smeared by 0.1 eV, and their lifetimes, which would smooth peaks and dips, are left out.", "A reflectance is a flat surface's at normal incidence, and the colour is that of its mirror reflection in daylight. They and ε are means over polarisations. The film is free-standing and has that mean ε, and the sunlight is AM1.5G. The sphere is far smaller than the wavelength, and a value for a range is a mean over photon energy. The dip is the lowest clear local minimum from 390 to 750 nm, and its place is only rough.", "The lowest plasmon is taken as the first energy at which ε₁ rises through zero with an ε₂ under 2, or under 5 if that zero is sharp. The strongest peak of energy loss can lie far higher. Over 8 eV ε₁ often grazes zero, so the plasmon can be many eV wide, and another zero could have counted. Its energy hasn't been tested against measurement."], "structure": {"cell": {"a": 16.469, "b": 3.775, "c": 7.563, "beta": 103.26}, "sites": [["Sc", "4i", 0.166, 0, 0.5846], ["Sc", "4i", 0.172, 0, 0.085], ["Sc", "4i", 0.4996, 0, 0.2672], ["As", "4i", 0.3338, 0, 0.6681], ["Se", "2a", 0, 0, 0], ["S", "2c", 0, 0, 0.5], ["S", "4i", 0.335, 0, 0.1661]], "relaxed_in": "r²SCAN", "starting_structure": "a calculated one from the Alexandria database"}, "values": {"unscreened_plasma_energy_of_free_electrons_eV": 3.87, "least_unscreened_plasma_energy_over_polarisations_eV": 3.54, "polarisation_of_plasmon_and_onset": "in the direction in which the crystal conducts best", "lowest_plasmon_eV": 18.61, "interband_onset_eV": null, "reflectance_percent": {"450 nm": 25, "550 nm": 23, "633 nm": 20, "650 nm": 21}, "permittivity_at_633_nm": {"ε1": 1.9, "ε2": 3.8}, "dip_in_reflectance": {"wavelength_nm": 630, "reflectance_percent": 20}, "interband_ε2": {"0.5 eV": 48, "0.75 eV": 14, "1 eV": 7.0, "1.25 eV": 4.6, "1.5 eV": 3.3, "2 eV": 3.8, "3 eV": 5.4, "5 eV": 7.3}, "colour_CIELAB": {"L*": 55, "a*": -2, "b*": -5, "C*": 5}, "sunlight_absorbed_by_an_opaque_piece_percent": 51, "daylight_through_a_10_nm_film_percent": 62, "width_of_hyperbolic_range_eV": 0.0, "absorption_of_a_small_sphere_in_water_um2_per_um3": {"400 to 700 nm": 17, "700 to 1350 nm": 20}, "mean_interband_ε2_from_800_to_2500_nm": 12}, "ground_state": {"method": "r²SCAN", "program": "dft", "energy_above_hull_meV_per_atom": 18, "magnetic_order": "none"}, "notes_on_the_results": {"notes": ["The free electrons' plasma energy is 3.87 eV (4.3 along b, 3.7 at 34° from c and 3.5 at 47° from a). The plasmon is given for light polarised in the direction in which the crystal conducts best. That polarisation's ε₁ first rises through zero at 1.76 eV, but with an ε₂ of 3.2 that is too damped to count as a plasmon. With such a loss a zero counts only if its width is under a fifth of its energy, and this one's width is 0.52 eV. The lowest zero that is sharp, or has little loss, is the plasmon at 18.61 eV.", "Up to 8 eV, the mean ε₂ of the transitions between bands has a local peak of 7.7 at 5.3 eV. For light polarised in the direction in which the crystal conducts best, the ε₂ of the transitions between bands is already over 1 at 0.3 eV, the lowest energy that is looked at, so no onset is given. A clear window, in which it stays under 1 just above the plasmon, is looked for only where the plasmon lies under 5 eV.", "At 633 nm, depending on the polarisation, the reflectance runs from 18 to 22%, a contrast of 4 points.", "Between 0.5 and 5 eV, a small sphere of it in water absorbs with its most prominent peak at 1.56 eV, where its cross-section for each volume is 49 μm² per μm³ and ε is −3.0 + 2.8i for the polarisation that absorbs most. The sphere's plasmon needs ε₁ near −3.5 and a small ε₂.", "From 7.01 eV to 7.69 eV, ε₁ is negative for one polarisation and positive for another, and that is the widest of several such stretches. But to count as hyperbolic it has to be larger in size than ε₂ in both, and no such range is 0.05 eV wide. Within that stretch it comes nearest at 7.56 eV, where ε is −0.26 + 5.2i at 5° from a and 0.28 + 5.4i nearly perpendicular to the ab plane."]}, "run_times": {"this_property": ["r²SCAN single point with independent-particle optics (12 atoms, 288 k-points, 144-point k-mesh for the optics, 164 bands, k·p interpolation between the k-points): 51 s on 16 vCPUs (AMD EPYC)."]}}